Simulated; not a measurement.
{"formula": "HoBe3As3", "space_group": "R-3", "property": "electric field gradients and quadrupole couplings", "method": {"name": "r²SCAN", "program": "our DFT code", "known_error": "In our tests on 74 crystals, 83 quadrupole couplings of various elements lay typically 10% from the measured ones, and within 25% four times in five, though small ones can be far off."}, "notes": ["The gradients are for atoms at rest. Vzz is the tensor's principal value of largest size. A coupling is the size of eQVzz/h, for the isotope's tabulated quadrupole moment Q (Stone, IAEA, INDC(NDS)-0833, 2021).", "Any hyperfine field from the 4f moments of Ho is left out.", "The remaining notes are on the crystal's structure and ground state.", "Ho is calculated as trivalent, with its 4f electrons held in the core, so their moment and levels are left out. Its PAW file is pslibrary's, regenerated with an added f projector that was set by agreement with VASP."], "caution": "Some of these results are doubtful; see the notes after them.", "values": {"sites": {"Ho": {"Vzz_1e21_V_per_m2": null}, "Be": {"Vzz_1e21_V_per_m2": -0.105, "asymmetry": 0.29, "isotope": "9Be", "quadrupole_coupling_size_MHz": 0.134, "highest_NQR_line_MHz": 0.068}, "As": {"Vzz_1e21_V_per_m2": 2.98, "asymmetry": 0.99, "isotope": "75As", "quadrupole_coupling_size_MHz": 22.4, "highest_NQR_line_MHz": 12.9}}}, "structure": {"cell": {"a": 6.609, "c": 19.672}, "sites": [["Ho", "6c", 0, 0, 0.1663], ["Be", "18f", 0.0007, 0.3302, 0.9579], ["As", "18f", 0.001, 0.3294, 0.4096]], "relaxed_in": "r²SCAN", "starting_structure": "a calculated one from the Alexandria database"}, "ground_state": {"method": "r²SCAN", "program": "our DFT code", "energy_above_hull_meV_per_atom": 0, "magnetic_order_without_4f_moments": "none"}, "notes_on_the_results": {"notes": ["In 10²¹ V/m², Vzz comes out as −2.35 (asymmetry 0.00) at Ho. That isn't given as a value, since the 4f electrons are frozen as a round shell, which leaves out their own gradient.", "By Löwdin's projections, As's p orbital along the axis of Vzz holds 1.20 electrons, and the two across it 1.26 each on average. These counts move charge from anions to cations, so they compare only between sites with like neighbours, and to about 0.03 electron. In our tests an imbalance of under 0.2 electron followed the gradient poorly.", "Where the asymmetry is near 1, Vzz's sign and axis say little.", "The remaining notes are on the crystal's structure and ground state.", "In r²SCAN, a gap as narrow as this crystal's is often half the real one, or less."]}, "run_times": {"this_property": ["Our DFT code, r²SCAN single point with electric field gradients (14 atoms, 196 k-points): 14 s on 4 vCPUs (Intel Xeon).", "Our DFT code, r²SCAN single point (14 atoms, 196 k-points): 28 s on 4 vCPUs (Intel Xeon).", "Together these used 2.8 vCPU-minutes."]}}